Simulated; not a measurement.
{"formula": "C10H20CaN2O8S2", "space_group": "P-1", "property": "one free layer's structure and bands, and the energy to peel it off the crystal", "method": {"name": "r²SCAN+rVV10, with HSE06 for the gap that is marked so", "program": "dft", "known_error": "In our tests its exfoliation energies lay within the wide scatter of measurements for three crystals and 35% under the one measurement for a fourth, the gaps of 11 monolayers were on average a fifth narrower than tunnelling spectra give on a substrate (which itself narrows them), and the ionisation energies of three dichalcogenides were within 0.15 eV of the usual values on a substrate, so that with the narrow gaps their affinities came out 0.4 to 0.6 eV too large, while wide-gap BN's ionisation energy was 1.5 eV too small. Those tests were all without HSE06."}, "notes": ["Energies are for each Å² that the layer has in the crystal.", "The layers touch through hydrogen atoms and may be held by hydrogen bonds, which hold none of the crystals in our tests.", "Here k is in the reciprocal vectors of the layer's cell.", "The layer's values leave out spin–orbit coupling.", "The shortest contact between the crystal's layers is O–H.", "The layer was relaxed with about 14 Å of vacuum between its images, keeping its symmetry, and wasn't tested for distortions or unstable vibrations.", "The space group and the ground state are the bulk crystal's, as are the sizes of the errors in the later notes, though their warnings about the method hold for the layer too.", "The remaining notes are on the crystal's structure and ground state.", "The gap in r²SCAN+rVV10 is typically 20 to 30% too narrow, by our tests."], "caution": "Some of these results are doubtful; see the notes after them.", "structure": {"free_layer": {"layer_group_in_its_standard_setting": "p-1", "cell": {"a": 5.469, "b": 9.134, "gamma": 86.67}, "columns": ["element", "x", "y", "height_Å"], "atoms": [["Ca", 0.0, 0.0, 0.0], ["C", 0.3597, 0.7836, -3.439], ["C", 0.174, 0.7375, -2.445], ["C", 0.8017, 0.4097, -2.135], ["C", 0.8756, 0.5625, -1.761], ["C", 0.5952, 0.3631, -1.237], ["C", 0.4048, 0.6369, 1.237], ["C", 0.1244, 0.4375, 1.761], ["C", 0.1983, 0.5903, 2.135], ["C", 0.826, 0.2625, 2.445], ["C", 0.6403, 0.2164, 3.439], ["O", 0.4082, 0.2024, -3.087], ["O", 0.6951, 0.083, -1.496], ["O", 0.1118, 0.8167, -1.486], ["O", 0.2844, 0.1663, -0.768], ["O", 0.7156, 0.8337, 0.768], ["O", 0.8882, 0.1833, 1.486], ["O", 0.3049, 0.917, 1.496], ["O", 0.5918, 0.7976, 3.087], ["N", 0.0718, 0.6088, -2.626], ["N", 0.9282, 0.3912, 2.626], ["H", 0.272, 0.8683, -4.077], ["H", 0.4333, 0.6937, -4.063], ["H", 0.1283, 0.5426, -3.387], ["H", 0.7404, 0.4085, -3.176], ["H", 0.5061, 0.8354, -2.91], ["H", 0.9589, 0.3306, -2.05], ["H", 0.7201, 0.643, -1.831], ["H", 0.4358, 0.4409, -1.285], ["H", 0.9371, 0.5672, -0.722], ["H", 0.6538, 0.3518, -0.196], ["H", 0.3462, 0.6482, 0.196], ["H", 0.0629, 0.4328, 0.722], ["H", 0.5642, 0.5591, 1.285], ["H", 0.2799, 0.357, 1.831], ["H", 0.0411, 0.6694, 2.05], ["H", 0.4939, 0.1646, 2.91], ["H", 0.2596, 0.5915, 3.176], ["H", 0.8717, 0.4574, 3.387], ["H", 0.5667, 0.3063, 4.063], ["H", 0.728, 0.1317, 4.077], ["S", 0.4861, 0.1894, -1.707], ["S", 0.5139, 0.8106, 1.707]], "relaxed_in": "r²SCAN+rVV10"}, "bulk_crystal": {"cell": {"a": 5.472, "b": 7.818, "c": 9.572, "alpha": 72.01, "beta": 84.53, "gamma": 91.06}, "sites": [["Ca", "1a", 0, 0, 0], ["C", "2i", 0.058, 0.5716, 0.1871], ["C", "2i", 0.2073, 0.598, 0.5902], ["C", "2i", 0.2098, 0.7804, 0.4721], ["C", "2i", 0.2825, 0.5694, 0.0859], ["C", "2i", 0.4556, 0.82, 0.3773], ["O", "2i", 0.0767, 0.2974, 0.8369], ["O", "2i", 0.2623, 0.9321, 0.8172], ["O", "2i", 0.3211, 0.0241, 0.1279], ["O", "2i", 0.3928, 0.1645, 0.3152], ["N", "2i", 0.0099, 0.4254, 0.3046], ["H", "2i", 0.0593, 0.7848, 0.4036], ["H", "2i", 0.1196, 0.3196, 0.3125], ["H", "2i", 0.1824, 0.8841, 0.5262], ["H", "2i", 0.2086, 0.4888, 0.5409], ["H", "2i", 0.2309, 0.5944, 0.9742], ["H", "2i", 0.3715, 0.5898, 0.6484], ["H", "2i", 0.371, 0.4422, 0.1211], ["H", "2i", 0.4122, 0.6797, 0.0812], ["H", "2i", 0.3961, 0.1782, 0.5545], ["H", "2i", 0.4954, 0.7239, 0.3171], ["S", "2i", 0.4772, 0.0355, 0.2413]], "relaxed_in": "r²SCAN+rVV10", "starting_structure": "a measured one from the Crystallography Open Database"}}, "values": {"exfoliation_energy_meV_per_Å2": null, "exfoliation_energy_without_relaxing_the_layer_meV_per_Å2": 33.9, "layer_band_gap_eV": null, "layer_spacing_in_the_crystal_Å": 6.89, "shortest_contact_between_layers_Å": 1.94}, "ground_state": {"method": "r²SCAN+rVV10", "program": "dft", "energy_above_hull_meV_per_atom": 114, "magnetic_order": "none"}, "notes_on_the_results": {"notes": ["The state of the free layer is in doubt, since its cell was still changing at our limit on its steps. So the relaxed layer's figures are unreliable, and none is given as a value. Its structure is given as its runs left it.", "The layer changes its shape when it's freed, with atoms moving by up to 1.4 Å.", "The layer's gap comes out indirect, with its valence top at Γ and its conduction bottom at k = (0.5, 0.5), but by under 0.1 eV, too little for the method to settle.", "In HSE06, by the DFT code, at the same positions and without spin–orbit coupling, the layer's gap is 6.23 eV, direct or nearly so. The crystal's gap in HSE06 is 6.74 eV."]}, "run_times": {"this_property": ["r²SCAN+rVV10 single point, 16 runs (43 atoms): from 11 s to 33 s (both of those: 60 k-points) on 16 vCPUs (AMD EPYC), summing to 3.7 min.", "r²SCAN+rVV10 relaxation in a fixed cell, 15 runs (43 atoms): from 28 s (15 k-points, cell with vacuum, 8 steps) to 59 s (60 k-points, 18 steps) on 16 vCPUs (AMD EPYC), summing to 10 min.", "r²SCAN+rVV10 single point with band energies, 2 runs (43 atoms, 15 k-points, cell with vacuum): 26 s (bands at 44 k-points) and 45 s (bands at 63 k-points) on 16 vCPUs (AMD EPYC).", "HSE06 single point with band energies (43 atoms, 6 k-points, bands at 1 k-point, cell with vacuum): 26 s on 32 vCPUs (AMD EPYC).", "HSE06 single point with band energies (43 atoms, 18 k-points, bands at 6 k-points): 44 s on 16 vCPUs (AMD EPYC).", "Together these used 4.4 vCPU-hours."]}}